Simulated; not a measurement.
{"formula": "Pt3Bi2Te2", "space_group": "C2/m", "property": "relaxed structure and formation energy", "method": {"name": "r²SCAN", "program": "dft", "known_error": "On compounds other than oxides and halides in our tests, it missed measured formation enthalpies by 0.06 eV per atom and volumes by 1.6% on average. Its competing phases and elements may have used any of our builds. Put on one zero, their energies agreed within 0.13 meV per atom in nine of ten, but about one magnetic run in fifty ended in another state."}, "notes": ["A learned potential took the relaxation's first steps, and DFT finished it. No distortion of lower symmetry was looked for, except any that an order of spins or orbitals brings, so the crystal may be unstable against one.", "The values with spin–orbit coupling rest on a further run, with no atom moved. All the others leave it out. In our tests on four compounds of Pb, formation energies lay 0.12 eV per atom below measured enthalpies on average without the coupling, and 0.03 below with it.", "The hull is built from a list of measured and predicted phases of these elements, in the same method. Most of those were relaxed by a learned potential and then loosely by DFT, which in a few left the potential's cell as it was.", "In our tests the cohesive energies of 22 transition metals missed by 0.4 eV per atom on average, and a compound carries its elements' errors in proportion.", "Without spin–orbit coupling, which lowers free atoms of Tl, Pb, Bi and Po, the cohesive energy is too high.", "The states at the Fermi level are averaged over about 0.1 eV.", "A label such as Pt1 counts that element's sites, in the structure's order.", "The formation energy is relative to fcc Pt, rhombohedral Bi and trigonal Te."], "values": {"formation_energy_eV_per_atom": -0.286, "energy_above_hull_meV_per_atom": 61, "cohesive_energy_eV_per_atom": 4.02, "band_gap_eV": 0.0, "states_at_fermi_level_per_eV_per_atom": 0.51, "unenhanced_sommerfeld_coefficient_mJ_per_K2_per_mol_of_atoms": 1.2, "density_g_per_cm3": 12.29, "volume_Å3_per_atom": 24.29, "magnetic_order": "none", "formation_energy_with_spin_orbit_eV_per_atom": -0.214, "band_gap_with_spin_orbit_eV": 0.0, "states_at_fermi_level_with_spin_orbit_per_eV_per_atom": 0.54, "dimensions_of_bonding": 3, "is_polar": false, "nearest_neighbours_Å": {"Pt–Te": 2.7, "Pt–Bi": 2.82}, "neighbours": {"Pt1": "2 Te at 2.74 Å, 4 Bi at 2.88 Å and 2 Pt at 2.91 Å", "Pt2": "3 Te (2 at 2.70 and 1 at 2.77 Å), 3 Bi (1 at 2.82 and 2 at 2.88 Å) and 1 Pt at 2.91 Å", "Bi": "5 Pt (1 at 2.82 and 4 at 2.88 Å)", "Te": "4 Pt (2 at 2.70, 1 at 2.74 and 1 at 2.77 Å)"}, "shortest_distances_of_other_pairs_Å": {"Bi–Bi": 3.58}, "lowest_mixture_of_other_formulas": [{"formula": "PtBi", "space_group": "P6_3/mmc", "share_of_atoms": 0.381, "formation_energy_eV_per_atom": -0.277, "structure_is_from": "the Materials Project"}, {"formula": "Pt3Te4", "space_group": "R-3m", "share_of_atoms": 0.333, "formation_energy_eV_per_atom": -0.413, "structure_is_from": "the Materials Project"}, {"formula": "BiPtTe", "space_group": "P2_13", "share_of_atoms": 0.286, "formation_energy_eV_per_atom": -0.365, "structure_is_from": "the Materials Project"}], "energy_above_that_mixture_meV_per_atom": 61}, "structure": {"cell": {"a": 13.111, "b": 4.309, "c": 7.065, "beta": 121.57}, "sites": [["Pt", "2a", 0, 0, 0], ["Pt", "4i", 0.2604, 0, 0.2356], ["Bi", "4i", 0.3648, 0, 0.7012], ["Te", "4i", 0.1195, 0, 0.7769]], "relaxed_in": "r²SCAN", "before_relaxation": {"source": "a calculated one from the Alexandria database", "space_group": "C2/m", "cell": {"a": 13.171, "b": 4.351, "c": 7.126, "beta": 122.03}, "sites": [["Pt", "2a", 0, 0, 0], ["Pt", "4i", 0.2609, 0, 0.2345], ["Bi", "4i", 0.3655, 0, 0.7013], ["Te", "4i", 0.1188, 0, 0.7744]]}}, "notes_on_the_results": {"notes": ["Through its 2 Te, Pt1 shares corners with 6 Pt (Pt–Te–Pt 64 to 123°). Through its 3 Te, Pt2 shares edges with 2 Pt, and corners with 5 Pt (Pt–Te–Pt 64 to 123°). That count leaves out Bi.", "Another structure of this formula, one built by analogy with a form of Pt₃Bi₂S₂, in space group I2_13, lies 40 meV per atom above the crystal.", "No lower state came from starting with parallel or opposed spins."]}, "run_times": {"relaxation_and_ground_state": ["The learned potential PET-MAD, first guess at the structure, which DFT may not use (7 atoms): 12 s on 4 vCPUs (Intel Xeon).", "r²SCAN single point, 10 runs (7 atoms): from 9 s (192 k-points, light settings) to 29 s (192 k-points, spin-polarised, light settings) on 4 vCPUs (AMD EPYC), summing to 2.5 min.", "r²SCAN single point, 4 runs: from 9 s (14 atoms, 100 k-points, spin-polarised, light settings) to 11 s (7 atoms, 540 k-points) on 16 vCPUs (AMD EPYC), summing to 39 s.", "r²SCAN relaxation (7 atoms, 240 k-points, 7 steps): 16 s on 16 vCPUs (AMD EPYC).", "r²SCAN single point with band energies (7 atoms, 288 k-points, bands at 372 k-points): 19 s on 16 vCPUs (AMD EPYC).", "r²SCAN single point with density of states (7 atoms, 135 k-points, 1,080-point k-mesh for the density of states): 9 s on 16 vCPUs (AMD EPYC).", "r²SCAN+SOC single point with density of states (7 atoms, 135 k-points, 1,080-point k-mesh for the density of states): 37 s on 16 vCPUs (AMD EPYC).", "Together these used 43 vCPU-minutes."]}}